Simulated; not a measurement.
{"formula": "FeCr2S4", "space_group": "C2/m", "property": "surface energy and work function", "of": {"face": "(1 0 0)", "termination": "half a plane of Fe, with 2 S at 1.49 Å beneath it as cut"}, "method": {"name": "r²SCAN on a slab", "program": "dft", "known_error": "In our r²SCAN tests on four faces of Fe and Ni, work functions were 0.25 to 1.0 eV too low, and Fe's mean surface energy matched measurement; other magnets' are untested."}, "notes": ["The slab was started in the crystal's magnetic order, and no other was tried at the face.", "The surface stress is rough: in our test on one face of a metal, it went from 0.8 to 1.9 N/m with the mesh and the thickness.", "The moments are sizes, for each element's outermost atoms, however deep those lie. Each is within a sphere whose radius is about 0.4 of its atom's shortest bond, so a change in that bond at the face changes the value by that alone.", "The cut leaves half of one plane on each side, and a face that ends in a whole plane can have very different values.", "The cut breaks 14.4 Fe–S (2.43 to 2.50 Å) and 4.8 Fe–Cr (2.95 Å) bonds per nm², for the two new faces together.", "The slab is bare and stoichiometric. A learned potential (PET-OMat) chose its cut and starting positions, from which r²SCAN relaxed it. A reconstruction may have been missed, and no other thickness was tried.", "The remaining notes are on the crystal's structure and ground state.", "A real form can lie above another if it is made at high pressure or temperature. DFT can also misrank two forms, as r²SCAN puts rutile above anatase, and hcp Co above bcc.", "r²SCAN's large moments can open a gap in a chalcogenide or pnictide of Fe, Co or Ni that is really a metal, as FeSe is, though a real gap may also be over twice as wide.", "r²SCAN can choose the wrong magnetic order, or give one to a crystal that really has none."], "caution": "The crystal's structure or ground state is in some doubt; see the notes after the results.", "values": {"surface_energy_J_per_m2": 0.68, "work_function_eV": 3.91, "tensile_surface_stress_averaged_over_directions_N_per_m": -0.3, "outer_atoms_move_out_from_slab_middle_A": {"Fe": -0.47}, "moment_within_spheres_of_topmost_atoms_μB": {"Fe": 3.08, "Cr": 2.66}, "their_moment_within_spheres_in_the_crystal_μB": {"Fe": 3.35, "Cr": 2.66}}, "structure": {"cell": {"a": 12.849, "b": 3.458, "c": 6.03, "beta": 118.29}, "sites": [["Fe", "2a", 0, 0, 0], ["Cr", "4i", 0.2609, 0, 0.2715], ["S", "4i", 0.1299, 0, 0.4519], ["S", "4i", 0.366, 0, 0.0291]], "relaxed_in": "r²SCAN", "starting_structure": "a calculated one from the Materials Project", "slab": {"atoms": 28, "thickness_A": 11.3, "surface_cell": {"a": 6.92, "b": 6.95, "gamma": 60.2}}}, "ground_state": {"method": "r²SCAN", "program": "dft", "energy_above_hull_meV_per_atom": 30, "magnetic_order": "ferrimagnetic", "kind_of_order_is_decided_in_this_method": false}, "notes_on_the_results": {"notes": ["The slab has a gap of 0.18 eV, at whose middle the Fermi level is taken.", "Another cut of this face gives 0.73 J/m².", "The remaining notes are on the crystal's structure and ground state.", "The crystal lies 30 meV per atom above another structure of this formula, a measured one (COD 9012149) in space group Fd-3m.", "The magnetic order is undecided, since the lowest states are too close to rank with confidence.", "The gap depends on the order: in r²SCAN and on the same k-points, another state, with opposed spins and no net moment, has a gap of 0.50 eV."]}, "run_times": {"this_property": ["The learned potential PET-OMat, first guess at the structure, which DFT may not use (7 atoms): 9 s on 4 vCPUs (AMD EPYC).", "The learned potential PET-OMat, screening and relaxations of candidate slabs, 3 runs (at most 96 atoms): from 41 s (1 face) to 3.1 min (16 faces) on 16 vCPUs (AMD EPYC), summing to 4.7 min.", "r²SCAN relaxation in a fixed cell, 5 runs (spin-polarised, cell with vacuum): from 34 s (14 atoms, 66 k-points, 7 steps) to 12 min (56 atoms, 24 k-points, 14 steps) on 16 vCPUs (AMD EPYC), summing to 18 min.", "r²SCAN single point, 10 runs (spin-polarised): from 26 s (14 atoms, 144 k-points, cell with vacuum) to 7.5 min (56 atoms, 48 k-points, cell with vacuum) on 16 vCPUs (AMD EPYC), summing to 20 min.", "r²SCAN single point with band energies, 3 runs (spin-polarised, cell with vacuum): from 74 s (28 atoms, 64 k-points, bands at 13 k-points) to 8.7 min (56 atoms, 48 k-points, bands at 17 k-points) on 16 vCPUs (AMD EPYC), summing to 13 min.", "Together these used 15 vCPU-hours.", "These runs were for 5 cuts of its faces together."]}}